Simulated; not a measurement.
{"formula": "TaVRu", "space_group": "I4mm", "property": "plasma frequency and Fermi velocity", "method": {"name": "r²SCAN", "program": "The DFT code and BoltzTraP2 26.3.1", "known_error": "In our tests on 28 metals, its plasma frequencies missed the measured ones by 13% in the median and were mostly too high, most of all in the magnets Fe and FeSn, at 1.7 and 2.6 times the measured."}, "notes": ["BoltzTraP2 interpolated the bands from 1397 irreducible k-points. The sums over the Fermi surface are at 300 K, without spin–orbit coupling. The plasma frequency is Drude's, unscreened. All electrons are taken to have one mean free path λ, which isn't calculated. Correlations that make electrons heavier are left out.", "These are the figures of the magnetic order that is given, and can change much with that order."], "caution": "The crystal's structure or ground state is in some doubt; see the notes after the results.", "values": {"plasma_frequency_eV": 4.19, "rms_fermi_velocity_1e5_m_per_s": 3.95, "resistivity_times_mean_free_path_1e-16_ohm_m2": 12.5, "lowest_plasma_frequency_eV": 3.36, "highest_plasma_frequency_eV": 4.55, "resistivity_times_mean_free_path_along_best_axis_1e-16_ohm_m2": 10.6, "resistivity_times_mean_free_path_along_worst_axis_1e-16_ohm_m2": 19.1}, "structure": {"cell": {"a": 3.084, "c": 9.398}, "sites": [["Ta", "2a", 0, 0, 0], ["V", "2a", 0, 0, 0.3312], ["Ru", "2a", 0, 0, 0.6714]], "relaxed_in": "r²SCAN", "starting_structure": "a calculated one from the Alexandria database"}, "ground_state": {"method": "r²SCAN", "program": "dft", "energy_above_hull_meV_per_atom": 56, "magnetic_order": "antiferromagnetic", "kind_of_order_is_decided_in_this_method": false}, "notes_on_the_results": {"notes": ["The plasma frequency is 4.55 eV in the ab plane and 3.36 along c, with a root mean square of 4.19. On their own k-mesh, these sums have 0.64 states per eV and atom at the Fermi level.", "The resistivity times λ is 10.6 × 10⁻¹⁶ Ω m² in the ab plane and 19.1 along c, with a harmonic mean of 12.5.", "The remaining notes are on the crystal's structure and ground state.", "The magnetic order is undecided, since the lowest states are too close to rank with confidence. DFT often gives a metal weak moments that the real one lacks, so this one's may not be real."]}, "run_times": {"this_property": ["r²SCAN single point with band energies, 8 runs (6 atoms, 2,250 k-points, spin-polarised): from 13 s (bands at 216 k-points) to 35 s (bands at 320 k-points) on 16 vCPUs (AMD EPYC), summing to 3.6 min.", "BoltzTraP2, band interpolation and Boltzmann transport, 4 runs (6 atoms): from 8 s (12 bands, 98 irreducible k-points) to 22 s (14 bands, 1,397 irreducible k-points) on 4 vCPUs (Intel Xeon), summing to 48 s.", "Together these used 62 vCPU-minutes."]}}